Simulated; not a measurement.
{"formula": "PaI4F", "space_group": "I4/m", "property": "band gap", "method": {"name": "HSE06, without phonons or spin–orbit coupling, but for the values that name the coupling", "program": "dft", "known_error": "In our three tests on gaps that end in an empty f level, HSE06 without spin–orbit coupling lay 0 to 1.1 eV above the measured optical gap."}, "notes": ["HSE06's band edges were sought on its k-mesh, at points where the ground state's bands lie at or near their edges, and where its own levels pointed to a narrower gap. So a place that symmetry doesn't fix is usually taken from those bands, and is only rough.", "The change that spin–orbit coupling makes to the gap is from HSE06 made self-consistent with it.", "Coordinates of k are in the reciprocal axes of the conventional cell.", "The remaining notes are on the crystal's structure and ground state.", "Few compounds of Pa have been made, so a missing competing phase is likelier than usual."], "structure": {"cell": {"a": 10.304, "c": 4.5}, "sites": [["Pa", "2a", 0, 0, 0], ["I", "8h", 0.0743, 0.2705, 0], ["F", "2b", 0, 0, 0.5]], "relaxed_in": "r²SCAN+rVV10", "starting_structure": "a calculated one from the Alexandria database"}, "values": {"band_gap_eV": 2.36, "gap_type": "indirect", "valence_top_at": "near k = (0.08, 0.64, 0.05)", "conduction_bottom_at": "zone-boundary point k = (0.5, 0, 0.5)", "least_direct_gap_eV": 2.46, "least_direct_gap_at": "near k = (0.08, 0.64, 0.05)", "band_gap_with_spin_orbit_eV": 2.08, "least_direct_gap_with_spin_orbit_eV": 2.21}, "ground_state": {"method": "r²SCAN+rVV10", "program": "dft", "energy_above_hull_meV_per_atom": 27, "band_gap_eV": 1.35, "band_gap_with_spin_orbit_eV": 1.1, "magnetic_order": "none"}, "run_times": {"this_property": ["HSE06 single point with band energies, 2 runs (6 atoms): 59 s (24 k-points, bands at 3 k-points) and 1.7 min (81 k-points, bands at 5 k-points) on 16 vCPUs (Intel Xeon).", "HSE06+SOC single point with band energies (6 atoms, 24 k-points, bands at 3 k-points): 2.8 min on 16 vCPUs (Intel Xeon).", "Together these used 88 vCPU-minutes."]}}